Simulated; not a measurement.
{"formula": "TaB", "space_group": "Cmcm", "property": "electron–phonon coupling and superconductivity", "method": {"name": "Harmonic phonons and their coupling to the electrons by linear response in r²SCAN, without spin–orbit coupling, and then the isotropic Eliashberg equations, with an assumed μ* of 0.13, the conventional value (arXiv:cond-mat/9604124), which we take at the phonons' root mean square energy", "program": "dft", "known_error": "In our tests on 39 superconductors it gave 0.3 to 5.5 times the measured transition temperature, and typically 1.3 times, on 20 its λ was typically 1.5 times the value inferred from experiment, and a few metals that hardly superconduct, or don't, got transitions of up to 12 K."}, "notes": ["The mesh of phonons stands for a supercell 13 Å wide. The electrons' smearing of 0.4 eV, with which the phonons were calculated, can hide a weak charge-density wave. For the sums over the Fermi surface, the phonons and their coupling were interpolated onto a much denser mesh.", "Spin–orbit coupling is left out, which may matter with Ta.", "A transition temperature of zero means that none was found down to 0.1 K."], "values": {"electron_phonon_coupling_lambda": 0.25, "lambda_by_the_element_that_moves": {"Ta": 0.18, "B": 0.07}, "three_lowest_branches_share_of_lambda_percent": 34, "most_strongly_coupled_share_of_the_zone_that_gives_half_of_lambda_percent": 35, "superconducting_temperature_K": 0.0, "superconducting_temperature_at_other_mu_star_K": {"0.10": 0, "0.16": 0}, "superconducting_temperature_anisotropic_K": 0.0, "sommerfeld_coefficient_with_phonon_enhancement_mJ_per_K2_per_mol_of_formula_units": 1.2, "states_of_both_spins_at_fermi_level_per_eV_per_atom": 0.2, "plasma_energy_eV": 5.1, "root_mean_square_fermi_speed_1e6_m_per_s": 0.75, "coupling_weighted_logarithmic_mean_phonon_energy_meV": 29, "coupling_weighted_root_mean_square_phonon_energy_meV": 42, "lambda_times_mean_square_phonon_energy_meV2": 450, "phonon_energy_below_which_half_of_lambda_lies_meV": 23, "highest_phonon_energy_meV": 84}, "measured": ["Measured: superconducting temperature 4 K."], "structure": {"cell": {"a": 3.279, "b": 8.683, "c": 3.155}, "sites": [["Ta", "4c", 0, 0.1455, 0.25], ["B", "4c", 0, 0.44, 0.25]], "relaxed_in": "r²SCAN", "starting_structure": "a measured one from the Crystallography Open Database"}, "ground_state": {"method": "r²SCAN", "program": "dft", "energy_above_hull_meV_per_atom": 0, "magnetic_order": "none"}, "notes_on_the_results": {"notes": ["With an eighth of the points on the mesh for the Fermi surface, λ comes out 4% lower. The full mesh's density of states is within 3% of the converged one. The phonons' own mesh wasn't refined. At q = (0, 0, 0.5), q = (0, 1, 0.5) and q = (0.5, 0.5, 0) in the reciprocal axes of the cell that is given, where a distortion would double the primitive cell, the phonons are merely interpolated, so an instability there could be missed."]}, "run_times": {"this_property": ["r²SCAN single point (4 atoms, 200 k-points): 4 s on 4 vCPUs (AMD EPYC).", "r²SCAN relaxation (4 atoms, 864 k-points, 4 steps): 9 s on 4 vCPUs (AMD EPYC).", "r²SCAN relaxation (4 atoms, 4,480 k-points, 4 steps): 12 s on 16 vCPUs (AMD EPYC).", "r²SCAN DFPT electron–phonon coupling with its ground state, Boltzmann resistivity and Eliashberg equations (4 atoms, 972 k-points, 36-point q-mesh, 18,432-point fine k- and q-mesh): 24 min on 60 vCPUs (Intel Xeon).", "Together these used 24 vCPU-hours."]}}